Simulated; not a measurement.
{"formula": "BiSbS3", "space_group": "Pnma", "property": "point defect", "of": {"defect": "Bi vacancy"}, "method": {"name": "r²SCAN+rVV10 supercell at one k-point, searched from several starting structures in PBEsol, corrected for its size, and set against HSE06's band edges", "program": "VASP 6.6.1, with our DFT code for the band edges and the permittivity, and pydefect 0.10.1 for the correction"}, "notes": ["Charges from +3 to −3 were calculated, in a supercell of 60 atoms whose images lie 10.6 Å apart. There, at one mean-value k-point, away from Γ, VASP relaxed 47 defect structures with PBEsol, and then, with r²SCAN+rVV10, the best at each charge that the defect held. A relaxation stops, often at its first step in the second functional, once it is predicted to gain under 4 meV more in the first or 8 meV in the second, and that gain is counted. One that runs out of steps may have up to 50 meV left. The size correction (after Kumagai and Oba) uses a static permittivity taken as 18 to 64 by axis. In our DFT code's perturbation theory with r²SCAN a polar vibration is too near zero in frequency to fix the permittivity, and that vibration is taken as real and very soft.", "At a charge of −1 or above, the vacancy's holes can bond the anions around it in many ways. So further starting structures brought those anions together, or moved one towards the empty site. The most promising new structures, if any, were also relaxed in r²SCAN+rVV10, and count where it finds them clearly lower. A still lower one isn't ruled out.", "Only the nearest neighbours are listed, so longer bonds may be left out.", "The remaining notes are on the crystal's structure and ground state.", "Without spin–orbit coupling, the gap in r²SCAN+rVV10 of a compound of Pb, Bi or Po can be far wider than the real one, as it is in PbTe and Bi₂Te₃.", "With spin–orbit coupling a gap in r²SCAN+rVV10 is usually too narrow, so it needn't be nearer the real one than the gap without."], "values": {"host_band_gap_eV": 1.86, "stable_charges": [3, 1, -3], "transition_levels": [{"charges": "+3/+1", "above_valence_band_eV": 0.38, "below_conduction_band_eV": 1.48}, {"charges": "+1/-3", "above_valence_band_eV": 0.83, "below_conduction_band_eV": 1.02}], "formation_energy_with_fermi_level_at_valence_band_top_eV": {"+3": -0.34, "+2": 0.28, "+1": 0.42, "0": 1.7, "-1": 2.26, "-2": 3.63, "-3": 3.76}, "formation_energy_with_fermi_level_in_mid_gap_eV": 0.97, "growth_for_these_energies": {"favours_the_defect": "most", "chemical_potentials_from_elements_at_0_K_eV": {"Bi": -1.13}, "in_equilibrium_with": ["the phases into which the crystal would decompose, in its place", "elemental S", "solid Bi₂S₃ from the Materials Project"]}, "opposite_growth": {"chemical_potentials_from_elements_at_0_K_eV": {"Bi": -0.34}, "in_equilibrium_with": ["the phases into which the crystal would decompose, in its place", "elemental Sb", "solid Bi₂S₃ from the Materials Project", "solid Sb₂S₃ from the Materials Project"], "adds_to_formation_energy_eV": 0.8}, "capture_of_a_carrier": {"charge_before": 3, "captures": "electron", "zero_phonon_line_eV": 1.24, "relaxation_energy_eV": 1.34, "mean_phonon_energy_meV": null, "huang_rhys_factor": null, "classical_barrier_to_nonradiative_capture_eV": null, "emission_peak_if_radiative_eV": null, "emission_width_at_300_K_eV": null}}, "structure": {"cell": {"a": 10.571, "b": 3.935, "c": 12.783}, "sites": [["Bi", "4c", 0.1668, 0.25, 0.0334], ["Sb", "4c", 0.0325, 0.25, 0.6404], ["S", "4c", 0.1383, 0.25, 0.4653], ["S", "4c", 0.3216, 0.25, 0.2059], ["S", "4c", 0.4641, 0.25, 0.6245]], "relaxed_in": "r²SCAN+rVV10", "starting_structure": "a calculated one from the Alexandria database"}, "ground_state": {"method": "r²SCAN+rVV10", "program": "our DFT code", "energy_above_hull_meV_per_atom": 25, "magnetic_order": "none"}, "notes_on_the_results": {"notes": ["Aligned by the mean electrostatic potential, HSE06's valence-band top lies 0.25 eV below r²SCAN+rVV10's, and its conduction-band bottom 0.14 eV above r²SCAN+rVV10's, whose gap is 1.48 eV with the supercell's settings. These values leave out spin–orbit coupling, which narrows the ground state's gap by 0.43 eV. Unless it is said below, a deep level stays put while those edges move, so its depth changes by that edge's shift.", "The level (+3/+1) takes more than one electron at once (negative U), and there the charge +2 lies 0.24 eV higher. The level (+1/−3) takes more than one electron at once (negative U), and there the charge 0 lies 0.44 eV higher, −1 lies 0.17 eV higher and −2 lies 0.71 eV higher.", "At a charge of −3, its 6 nearest S (at first 2.67 to 2.98 Å away) move about 0.05 Å outwards. At a charge of +1, one S atom nearby moves 2.5 Å, into the empty site, and then has 2 S at 2.07 Å. At a charge of +3, one S atom nearby moves 2.7 Å, into the empty site, and then has 2 S at 2.03 to 2.16 Å, and 4 atoms have between them formed 3 S–S bonds of 2.02 to 2.16 Å.", "At a charge of −1 it or the atoms near it can rearrange, but the best such structure that was found misses being stable by 0.17 eV where it comes nearest: one S atom nearby moves 1.4 Å, and then has 1 S at 2.07 Å.", "These energies put the crystal 25 meV per atom above its competing phases of other formulas, which is within the functional's error, so it is taken as level with them, which narrows the chemical potentials' range or fixes them.", "At a charge of +3 the defect can capture an electron from the conduction-band bottom, which frees 1.24 eV. The atoms then rearrange, by 15.7 amu^½ Å in mass-weighted distance, and give 1.34 eV to phonons, which is more than that, so it gives off no light. Of that relaxation, 0.09 eV is the correction for the cell's size, mostly for the ions' polarisation beyond it. The motion and its forces are only those within the cell. An atom moves by 1.5 Å or more, so that distance is too long if a like site lies nearer. By the forces that set off that motion, the phonons' mean energy is 8 meV, and so the Huang–Rhys factor is 165. The two states' parabolas cross 0.00 eV up, which is the classical barrier to capture without light. Any error in HSE06's gap passes into these energies. This capture is at the level (+3/+2), 0.62 eV above the valence-band top and 1.24 eV below the conduction-band bottom. That isn't among the levels above, since the state at a charge of +2 misses being stable by 0.24 eV where it comes nearest. In that state, with one unpaired electron and 50% of the atoms' spin on three S, one S atom nearby moves 2.6 Å, into the empty site, and then has 2 S at 2.03 Å. One pair of parabolas doesn't describe so long a move, so the phonons' energy, the Huang–Rhys factor and the barrier can't be trusted. In our tests in GaN, this method's emission peaks were 0.15 to 0.9 eV too low.", "With the Fermi level less than 0.11 eV above the valence-band top, or less than 0.61 eV below the conduction-band bottom, its energy is below zero, so it would form until it had pushed the Fermi level back.", "The remaining notes are on the crystal's structure and ground state.", "Another structure of this formula, one from the Materials Project in space group Pnma too but with its atoms arranged differently, lies 23 meV per atom below the crystal."], "on_the_method": {"known_error": "This sort of defect wasn't checked systematically, but donors' levels deeper than 0.1 eV were 0.4 eV from measured ones on average, and anion vacancies' 0.6 eV; formation energies were 0.5 eV off for Schottky and Frenkel pairs, nearly all in halides, and a like calculation of neutral oxygen vacancies was 0.8 eV off."}}, "run_times": {"this_property": ["Our DFT code, r²SCAN single point, 2 runs (20 atoms): 12 s (20 k-points) and 29 s (84 k-points) on 4 vCPUs (AMD EPYC).", "Our DFT code, r²SCAN single point with band energies, 3 runs (20 atoms, 20 k-points): from 6 s (bands at 22 k-points) to 11 s (bands at 43 k-points) on 16 vCPUs (AMD EPYC), summing to 25 s.", "Our DFT code, HSE06 single point with band energies (20 atoms, 24 k-points, bands at 5 k-points): 99 s on 32 vCPUs (AMD EPYC).", "Our DFT code, r²SCAN single point with band energies (20 atoms, 48 k-points, bands at 4 k-points): 24 s on 4 vCPUs (Intel Xeon).", "Our DFT code, r²SCAN DFPT Γ-point phonons, permittivity and Born charges with their ground state (20 atoms, 32 k-points, further k-points of its own for the field's response): 3.5 min on 16 vCPUs (Intel Xeon).", "Our DFT code, r²SCAN DFPT Γ-point phonons with their ground state (20 atoms, 126 k-points): 2.6 min on 16 vCPUs (Intel Xeon).", "pydefect, finite-size charge corrections, 63 runs: 2 to 5 s each on 4 vCPUs, summing to 2.9 min.", "Its runs, timed or not, include those on the perfect crystal, and any on an element, but not those behind its hull of competing phases."]}}